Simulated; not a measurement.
{"formula": "CeCoF6", "space_group": "R-3m", "property": "magnetic ground state among collinear orders", "method": {"name": "r²SCAN+U (U = 1 eV on Ce and 2.3 eV on Co)", "program": "dft", "known_error": "On oxides and halides with a U in our tests, it told rightly whether a magnet has a net moment or is an antiferromagnet in 158 of 184, missed measured ordered moments by 0.3 μB on average, and gave an order to 10 of 11 that really have none."}, "notes": ["The moments are spins alone, and a site's is that within a sphere whose radius is about 0.4 of its atom's shortest bond.", "In our tests on five chlorides and bromides, the gap in r²SCAN with a U was up to 1.5 eV too narrow. We have tested no fluoride, whose gap may be several eV too narrow.", "With a U, an order of the d orbitals can distort a crystal far more than it really does."], "caution": "Some of these results are doubtful; see the notes after them.", "structure": {"cell": {"a": 5.952, "c": 14.375}, "sites": [["Ce", "3a", 0, 0, 0], ["Co", "3b", 0, 0, 0.5], ["F", "18h", 0.1613, 0.8387, 0.5797]], "relaxed_in": "r²SCAN+U (U = 1 eV on Ce and 2.3 eV on Co)", "starting_structure": "a calculated one from the Alexandria database"}, "values": {"magnetic_order": "antiferromagnetic", "kind_of_order_is_decided_in_this_method": false, "net_moment_μB_per_formula_unit": 0.0, "site_moments_μB": {"Co": [2.64, -2.64]}, "list_of_orders": [{"order": "the ground state's order (spins opposed in 2/3 of the Co–Co pairs at 5.90 Å)", "energy_meV_per_magnetic_atom": -0.5}, {"order": "parallel spins", "energy_meV_per_magnetic_atom": 0}, {"order": "spins opposed in half of the Co–Co pairs at 5.90 Å", "energy_meV_per_magnetic_atom": 1.1}, {"order": "spins opposed in all of the Co–Co pairs at 5.90 Å", "energy_meV_per_magnetic_atom": 2.7}]}, "ground_state": {"method": "r²SCAN+U", "program": "dft", "energy_above_hull_meV_per_atom": 48}, "notes_on_the_results": {"notes": ["By their coarse meshes of k-points, the list's energies can be several meV off.", "The crystal's structure is within 0.1 Å of space group Fm-3m.", "The crystal's relaxation began in space group Fm-3m with 8 atoms in the primitive cell, and didn't keep that symmetry.", "The magnetic order is undecided, since the lowest states are too close to rank with confidence. One of them has a net moment of 3.0 μB per formula unit, and the values are for another. Spins are opposed in 2/3 of the Co–Co pairs at 5.90 Å and in 2/3 at 5.95 Å. The spins form alternating (012) layers, 4.2 Å apart. In the usual cubic axes of the undistorted crystal, they are (100) layers.", "This is the lowest state found from six collinear starts. The list's distances and energies, per Co, are from rougher runs with fewer k-points, on the structure relaxed from parallel spins. With the full k-points, and relaxed only where that promised a gain, this state lies 0.4 meV per Co below parallel spins. Relaxing this order promised next to no gain, so its structure is the one to which the parallel start relaxed. The gap depends on the order: in r²SCAN+U and on the same k-points, another state, with a net moment of 3.0 μB per formula unit, has a gap that is 0.06 eV narrower. The list leaves out further states, from +2.7 up.", "The electrons with a U may settle in several states, and this is the lowest that a search found in this cell. The orbitals with a U have less symmetry than the starting structure, and the atoms were free to follow. A run that starts from free atoms' orbitals, with high parallel spins, ends instead in a metal. That lies 151 meV per atom above the lowest state that a search of the orbitals finds, with both on a starting guess that a learned potential had relaxed and DFT hadn't."]}}